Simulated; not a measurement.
{"formula": "NiPSe", "space_group": "Pmn2_1", "property": "relaxed structure and formation energy", "method": {"name": "r²SCAN", "program": "dft", "known_error": "On compounds other than oxides and halides in our tests, it missed measured formation enthalpies by 0.06 eV per atom and volumes by 1.6% on average. Its competing phases and elements may have used any of our builds. Put on one zero, their energies agreed within 0.13 meV per atom in nine of ten, but about one magnetic run in fifty ended in another state."}, "notes": ["The hull is built from a list of measured and predicted phases of these elements, in the same method. Most of those were relaxed by a learned potential and then loosely by DFT, which in a few left the potential's cell as it was.", "In our tests the cohesive energies of 22 transition metals missed by 0.4 eV per atom on average, and a compound carries its elements' errors in proportion.", "The states at the Fermi level are averaged over about 0.1 eV."], "values": {"formation_energy_eV_per_atom": -0.327, "energy_above_hull_meV_per_atom": 54, "cohesive_energy_eV_per_atom": 3.85, "band_gap_eV": 0.0, "states_at_fermi_level_per_eV_per_atom": 0.6, "unenhanced_sommerfeld_coefficient_mJ_per_K2_per_mol_of_atoms": 1.42, "density_g_per_cm3": 5.89, "volume_Å3_per_atom": 15.85, "magnetic_order": "none", "dimensions_of_bonding": 3, "is_polar": true, "nearest_neighbours_Å": {"Ni–P": 2.27, "P–Se": 2.33}, "neighbours": {"P": "3 Ni (1 at 2.27 and 2 at 2.29 Å) and 1 Se at 2.33 Å", "Ni": "3 P (1 at 2.27 and 2 at 2.29 Å) and 3 Se (1 at 2.40 and 2 at 2.48 Å) [NiP₃Se₃ octahedron, angles 83 to 102°]", "Se": "1 P at 2.33 Å and 3 Ni (1 at 2.40 and 2 at 2.48 Å)"}, "shortest_distances_of_other_pairs_Å": {"Ni–Ni": 3.57}, "lowest_mixture_of_other_formulas": [{"formula": "NiSe2", "space_group": "Pa-3", "share_of_atoms": 0.5, "formation_energy_eV_per_atom": -0.325, "structure_is_from": "the Materials Project"}, {"formula": "NiP2", "space_group": "Pnnm", "share_of_atoms": 0.5, "formation_energy_eV_per_atom": -0.436, "structure_is_by_analogy": true}], "energy_above_that_mixture_meV_per_atom": 54}, "structure": {"cell": {"a": 3.566, "b": 4.718, "c": 5.652}, "sites": [["P", "2a", 0, 0.0434, 0], ["Ni", "2a", 0, 0.2212, 0.3736], ["Se", "2a", 0, 0.4428, 0.7564]], "relaxed_in": "r²SCAN", "before_relaxation": {"source": "a guess, made by putting other elements into a known structure and scaling its cell", "space_group": "Pmn2_1", "cell": {"a": 3.508, "b": 4.777, "c": 5.645}, "sites": [["P", "2a", 0, 0.019, 0], ["Ni", "2a", 0, 0.2727, 0.3591], ["Se", "2a", 0, 0.4717, 0.7198]]}}, "notes_on_the_results": {"notes": ["DFT reaches this structure both by itself and after a learned potential has taken the relaxation's first steps. No distortion of lower symmetry was looked for, except any that an order of spins or orbitals brings, so the crystal may be unstable against one.", "Through its 3 Se, Ni shares corners with 6 Ni (Ni–Se–Ni 92 to 121°). That count leaves out P.", "The formation energy is relative to ferromagnetic fcc Ni, black P (measured enthalpies usually start from red P or else from white P, which lies higher) and trigonal Se.", "Another structure of this formula, one built by analogy with a form of PdPSe, in space group Pbcn, lies 26 meV per atom below the crystal. That structure has a formation energy of −0.353 eV per atom and 17.8 Å³ per atom, and is listed with 24 atoms in its primitive cell. On its own mesh of k-points, that structure's gap is 0.6 eV in r²SCAN (a full calculation, which looks between those k-points, may find it up to 1 eV narrower, or closed).", "The NiP₂ in the mixture lies 20 meV per atom below a measured form, which is in space group C2/c (COD 1526196).", "Weak moments appear on a coarse mesh of k-points, but not on the finest."]}, "run_times": {"relaxation_and_ground_state": ["The learned potential PET-OMat, first guess at the structure, which DFT may not use (6 atoms): 8 s on 4 vCPUs (AMD EPYC).", "r²SCAN single point, 15 runs: from 10 s (6 atoms, 350 k-points, light settings) to 85 s (6 atoms, 924 k-points, spin-polarised) on 4 vCPUs, summing to 6.8 min.", "r²SCAN single point, 6 runs (12 atoms, spin-polarised, light settings): from 9 s (192 k-points) to 31 s (180 k-points) on 16 vCPUs, summing to 95 s.", "r²SCAN relaxation, 2 runs (6 atoms): 10 s (400 k-points, spin-polarised, 6 steps) and 23 s (924 k-points, 4 steps) on 16 vCPUs.", "r²SCAN relaxation (6 atoms, 160 k-points, 6 steps): 13 s on 4 vCPUs (AMD EPYC).", "r²SCAN single point with band energies (6 atoms, 480 k-points, bands at 370 k-points): 8 s on 16 vCPUs (AMD EPYC).", "Together these used 65 vCPU-minutes."]}}